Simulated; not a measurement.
{"formula": "BaCa3Ag2", "space_group": "C2/m", "property": "electric field gradients and quadrupole couplings", "method": {"name": "r²SCAN", "program": "dft", "known_error": "In our tests on 74 crystals, 83 quadrupole couplings of various elements lay typically 10% from the measured ones, and within 25% four times in five, though small ones can be far off."}, "notes": ["The gradients are for atoms at rest. Vzz is the tensor's principal value of largest size. A coupling is the size of eQVzz/h, for the isotope's tabulated quadrupole moment Q (Stone, IAEA, INDC(NDS)-0833, 2021). A site's number counts its element's sites in the structure's order."], "caution": "Some of these results are doubtful; see the notes after them.", "values": {"sites": {"Ba": {"Vzz_1e21_V_per_m2": -7.06, "asymmetry": 0.22, "Vzz_axis": "at 56° to its shortest bond (to Ag)", "isotope": "137Ba", "quadrupole_coupling_size_MHz": 40.3, "highest_NQR_line_MHz": 20.3}, "Ca1": {"Vzz_1e21_V_per_m2": -0.77, "asymmetry": 0.92, "isotope": "43Ca", "quadrupole_coupling_size_MHz": 0.76, "highest_NQR_line_MHz": 0.148}, "Ca2": {"Vzz_1e21_V_per_m2": 1.09, "asymmetry": 0.64, "isotope": "43Ca", "quadrupole_coupling_size_MHz": 1.08, "highest_NQR_line_MHz": 0.221}, "Ca3": {"Vzz_1e21_V_per_m2": -0.3, "asymmetry": 0.26, "isotope": "43Ca", "quadrupole_coupling_size_MHz": 0.3, "highest_NQR_line_MHz": 0.064}, "Ag1": {"Vzz_1e21_V_per_m2": 3.96, "asymmetry": 0.81}, "Ag2": {"Vzz_1e21_V_per_m2": -5.99, "asymmetry": 0.18}}}, "structure": {"cell": {"a": 19.294, "b": 4.161, "c": 10.972, "beta": 106.38}, "sites": [["Ba", "4i", 0.1138, 0, 0.1412], ["Ca", "4i", 0.037, 0, 0.6749], ["Ca", "4i", 0.3145, 0, 0.1317], ["Ca", "4i", 0.3376, 0, 0.5048], ["Ag", "4i", 0.2348, 0, 0.7036], ["Ag", "4i", 0.4714, 0, 0.114]], "relaxed_in": "r²SCAN", "starting_structure": "a calculated one from the Alexandria database"}, "ground_state": {"method": "r²SCAN", "program": "dft", "energy_above_hull_meV_per_atom": 57, "magnetic_order": "none"}, "notes_on_the_results": {"notes": ["At Ca1, Ca2, Ca3, Ag1 and Ag2, a coarser mesh of k-points may change the gradient by up to a quarter, or by 0.04 × 10²¹ V/m² where it is small.", "Where the asymmetry is near 1, Vzz's sign and axis say little.", "The remaining notes are on the crystal's structure and ground state.", "The crystal's relaxation moved far from the starting structure."]}, "run_times": {"this_property": ["r²SCAN single point with electric field gradients, 2 runs (12 atoms): 17 s (240 k-points) and 32 s (480 k-points) on 16 vCPUs (AMD EPYC)."]}}